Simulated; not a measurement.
{"formula": "Sc4NiAl", "space_group": "F-43m", "property": "orbital make-up of the electronic states", "method": {"name": "r²SCAN, with Löwdin's projections of the states", "program": "our DFT code", "known_error": "In our tests on 61 crystals, our DFT code and VASP agreed within 0.05 eV on a centre and 1 point on a share nine times in ten, but another choice of orbitals often changes a share by 10 to 60% of itself, and typically moves a centre by 0.1 eV, or by 0.3 for an early metal's d and 0.7 for a metal's p."}, "notes": ["Our DFT code projects the states on free atoms' orbitals, made orthogonal by Löwdin's method, and our own script averages over energy, so counts and shares are approximate.", "A shell's centre is the mean energy of the middle 80% of its filled states, over all its element's atoms, and its marks are the means around their 10% and 90% points. Its count includes its share of the bonds, so a formally empty shell has one too.", "Energies are from the Fermi level, and states are counted down to −12 eV, or −17 for Sc 3d and Al 3p. A shell may have gaps between its marks, so its centre is a mean and needn't be a level. Weight in a distant band can pull a mark far out, and the centre too.", "Densities of states are of both spins, and are converged to about 5%, except beside narrow peaks and in dips. Those at the Fermi level are averaged over about 0.1 eV, so beside a steep edge they take in its tail.", "The rest of the states lies in shells that aren't named, such as most elements' outer s, or in no orbital, as between the atoms. Most metals' empty p shells aren't projected on, so their neighbours' counts and shares take in part of that weight.", "The d shell of Sc is wide enough to take in part of the neighbours' states, so its weight in the filled states and at the Fermi level can be too high."], "caution": "The crystal's structure or ground state is in some doubt; see the notes after the results.", "structure": {"cell": {"a": 12.474}, "sites": [["Sc", "16e", 0.1017, 0.1017, 0.1017], ["Sc", "24f", 0.3124, 0, 0], ["Sc", "24g", 0.5595, 0.25, 0.25], ["Ni", "16e", 0.8935, 0.8935, 0.8935], ["Al", "16e", 0.3302, 0.3302, 0.3302]], "relaxed_in": "r²SCAN", "starting_structure": "a calculated one from the Alexandria database"}, "values": {"filled_shells": {"Sc 3d": {"electrons_per_atom": 1.8, "centre_eV": -1.33, "lower_mark_eV": -3.1, "upper_mark_eV": -0.2}, "Ni 3d": {"electrons_per_atom": 8.9, "centre_eV": -2.3, "lower_mark_eV": -2.7, "upper_mark_eV": -1.7}, "Al 3p": {"electrons_per_atom": 2.7, "centre_eV": -2.41, "lower_mark_eV": -5.5, "upper_mark_eV": -0.5}}, "states_at_the_fermi_level_per_eV_per_atom": 0.82, "mean_states_per_eV_per_atom_in_ranges_from_the_fermi_level": {"−1.5 to 0 eV": 0.79, "−0.3 to 0 eV": 0.82, "0 to 0.3 eV": 0.96, "0 to 1.5 eV": 1.1}, "shares_at_the_fermi_level_percent": {"Sc 3d": 68, "Ni 3d": 6, "Al 3p": 5, "the rest": 22}, "states_at_the_fermi_level_per_eV_per_atom_of_its_element": {"Sc 3d": 0.83, "Ni 3d": 0.27, "Al 3p": 0.24}}, "ground_state": {"method": "r²SCAN", "program": "our DFT code", "energy_above_hull_meV_per_atom": 0, "magnetic_order": "ferromagnetic"}, "notes_on_the_results": {"notes": ["Within 1.5 eV of the Fermi level the density of states, per eV and atom and averaged over about 0.1 eV, is highest (1.56) at the upper end of that range. Within 1.5 eV of the Fermi level it is lowest (0.43) at the lower end of that range.", "The remaining notes are on the crystal's structure and ground state.", "DFT often gives a metal weak moments that the real one lacks, so this one's may not be real."]}, "run_times": {"this_property": ["Our DFT code, r²SCAN single point with density of states (24 atoms, 5×5×5 k-mesh, 9×9×9 k-mesh for the density of states, spin-polarised): 1.8 min on 16 vCPUs (AMD EPYC)."]}}